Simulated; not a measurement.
{"formula": "Rb3BaCe2S6", "space_group": "C2/m", "property": "orbital make-up of the electronic states", "method": {"name": "r²SCAN+rVV10, with Löwdin's projections of the states", "program": "our DFT code", "known_error": "In our tests on 61 crystals, our DFT code and VASP agreed within 0.05 eV on a centre and 1 point on a share nine times in ten, but another choice of orbitals often changes a share by 10 to 60% of itself, and typically moves a centre by 0.1 eV, or by 0.3 for an early metal's d and 0.7 for a metal's p."}, "notes": ["Our DFT code projects the states on free atoms' orbitals, made orthogonal by Löwdin's method, and our own script averages over energy, so counts and shares are approximate.", "A shell's centre is the mean energy of the middle 80% of its filled states, over all its element's atoms, and its marks are the means around their 10% and 90% points. Its count includes its share of the bonds, so a formally empty shell has one too.", "Densities of states are of both spins, and are converged to about 5%, except beside narrow peaks and in dips. Those at the Fermi level are averaged over about 0.1 eV, so beside a steep edge they take in its tail.", "The empty d shell of Rb isn't projected on, though those of Ca, Sr and Ba are. So the other atoms' figures take in part of that weight, and can read up to about a fifth higher than they would beside one of those three.", "Most metals' empty p shells aren't projected on, so their neighbours' counts and shares take in part of that weight.", "The empty d shell of Ba is projected on for the shares, and not for the counts.", "The d shells of Ba and Ce are wide enough to take in part of the neighbours' states, so their weight in the filled states and at the Fermi level can be too high.", "These states are calculated without spin–orbit coupling, which would split Ba 5p, Ce 4f and Rb 4p.", "The remaining notes are on the crystal's structure and ground state.", "r²SCAN leaves the 4f electron of trivalent Ce at the Fermi level, which can make an insulator a metal. A partly filled 4f shell has several states in r²SCAN, and a calculation can end in one that is up to 0.1 eV per atom above the lowest.", "r²SCAN+rVV10 can give a metal moments that are too large, or that the real one lacks, and can choose the wrong order."], "caution": "The crystal's structure or ground state is in some doubt; see the notes after the results.", "structure": {"cell": {"a": 7.453, "b": 12.905, "c": 7.986, "beta": 108.26}, "sites": [["Rb", "2a", 0, 0, 0], ["Rb", "4g", 0, 0.3406, 0], ["Ba", "2d", 0, 0.5, 0.5], ["Ce", "4h", 0, 0.1675, 0.5], ["S", "4i", 0.2024, 0, 0.6986], ["S", "8j", 0.2496, 0.3175, 0.7009]], "relaxed_in": "r²SCAN+rVV10", "starting_structure": "a calculated one from the Alexandria database"}, "values": {"filled_shells": {"Rb 4p": {"electrons_per_atom": 6.0, "centre_eV": -11.08, "lower_mark_eV": -11.7, "upper_mark_eV": -10.8}, "Ba 5p": {"electrons_per_atom": 6.0, "centre_eV": -12.55, "lower_mark_eV": -13.1, "upper_mark_eV": -11.1}, "Ce 5d": {"electrons_per_atom": 2.0, "centre_eV": null, "lower_mark_eV": null, "upper_mark_eV": -2.0}, "Ce 4f": {"electrons_per_atom": 1.1, "centre_eV": -0.84, "lower_mark_eV": -2.1, "upper_mark_eV": 0.0}, "S 3p": {"electrons_per_atom": 4.9, "centre_eV": -2.16, "lower_mark_eV": -3.0, "upper_mark_eV": -1.4}}, "states_at_the_fermi_level_per_eV_per_atom": 0.91, "mean_states_per_eV_per_atom_in_ranges_from_the_fermi_level": {"−1.5 to 0 eV": 0.32, "−0.3 to 0 eV": 0.28, "0 to 0.3 eV": 0.28, "0 to 1.5 eV": 1.37}, "shares_at_the_fermi_level_percent": {"Ce 4f": 99}, "states_at_the_fermi_level_per_eV_per_atom_of_its_element": {"Ba 5d": 0.014, "Ce 5d": 0.003, "Ce 4f": 5.41, "S 3p": 0.006}}, "ground_state": {"method": "r²SCAN+rVV10", "program": "our DFT code", "energy_above_hull_meV_per_atom": 0, "magnetic_order": "antiferromagnetic", "kind_of_order_is_decided_in_this_method": false}, "notes_on_the_results": {"notes": ["Part of Ce 5d lies far down, among the s bands, which pull its lower mark down to −11.9 eV, and can pull its centre too, which comes out at −3.69 eV, so neither is given as a value.", "Energies are from the Fermi level, and states are counted down to −12 eV, or −17 for Rb 4p, Ba 5p, Ce 5d and S 3p. A shell may have gaps between its marks, so its centre is a mean and needn't be a level. Weight in a distant band can pull a mark far out, and the centre too.", "Within 1.5 eV of the Fermi level the density of states, per eV and atom and averaged over about 0.1 eV, is highest (4.75) at +1.20 eV. It stays above half of that from +1.07 to +1.38 eV. Unaveraged, it is under 0.002, as in a gap or a very light band, from about −1.27 to −0.03 eV.", "The remaining notes are on the crystal's structure and ground state.", "The magnetic order is undecided, since the states that were compared may fill their orbitals differently.", "The ground state's Fermi level lies less than 0.1 eV above a gap of about 1.3 eV, with 2 electrons between them for every 24 atoms, and less than 0.1 eV below a gap of about 0.6 eV, with 2 holes between them for every 24 atoms."]}, "run_times": {"this_property": ["Our DFT code, r²SCAN+rVV10 single point with density of states, 2 runs (24 atoms, 80 k-points, 441-point k-mesh for the density of states, spin-polarised): 3.0 to 7.5 min each on 16 vCPUs.", "Of these, the runs added for the analysis of the shells (methods run: r²SCAN+rVV10) used 2.0 vCPU-hours.", "Of these, the runs added for the analysis of the Fermi level (methods run: r²SCAN+rVV10) used 48 vCPU-minutes.", "A calculation may also rest on runs that weren't added for it."]}}